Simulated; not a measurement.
{"what": "The least recoil energy that knocks Hf off a surface, as in sputtering and in the ion step of plasma atomic layer etching", "surface": "a rearranged form of bare monoclinic HfO₂(001), then modified (O replaced by 2 Br: 1 in the cell, or 0.9 per nm²)", "kick": "It's given to the Hf atom, along the outward normal.", "series": "Other records change the material, its ending, the modifier, its coverage, the kicked atoms or the angle.", "method": "Born–Oppenheimer molecular dynamics in plane-wave PAW DFT, with r²SCAN in VASP, a cutoff of 400 eV and no dipole correction. It has Γ alone, Gaussian smearing of 0.08 eV, whose free energy it follows, and the PAW files Br, Hf_pv and O.", "search": "The kicked atoms are given one common velocity, and the rest start still, at 0 K. Velocity Verlet moves them on VASP's forces, with no thermostat and a time step that keeps each move under about 0.1 Å. As bonds stretch, the electrons are solved again from spin-polarised starts, and a lower state is taken. A trial near the threshold then goes back to about where that state became the lower. The energy that it still gains is added to the outward motion of the kicked atoms and their ligands. A trial ends once the leading atom has turned back, or has come clear, with whatever it carries, by 2.5 Å more than the covalent radii's sum and at least 4 Å, or by 0.8 Å less once it's over the whole slab and pulled by under 0.2 eV/Å. One that does neither in 1.6 ps or 700 steps, or that nears the slab's next image, counts as not leaving. One that is clear counts as leaving if it has energy to spare. That is its kinetic energy along the normal, less the binding that remains and the numerical drift of the total energy, of which a hot molecule, or one with atoms that weren't kicked, is charged only its rise's share. The binding comes from the slab and the fragment calculated apart, each neutral and as it stands. Kicks are tried until one that takes it off and one that doesn't lie within 6%. That assumes that a stronger kick never does less, which can fail where the atom runs into others or can take them with it. Where that seemed likely, a weaker kick was tried too.", "limits": "This is one site and one direction, and counts only the first flight. What leaves is taken to be neutral, and the electrons stay in their lowest state that was found. Their total spin is free to change, which a real flight may be too quick for, and would then cost more. There are no vibrations, which would spread the threshold, and no spin–orbit coupling, which would lower it for a heavy open-shell atom. It isn't the ion energy at which sputtering begins, since an ion passes on only part of its energy, and that has to be turned outwards.", "check_against_measurements": "Three thresholds in r²SCAN were checked against electron-beam damage. A threshold's largest part is the energy to free an atom, which was checked by 24 elements' cohesive energies, without zero-point or spin–orbit terms. In r²SCAN those are a mean of 0.36 eV (6%) off, and the differences between elements 0.51 eV (25%), of which 94% have the right sign. The three thresholds meet the marks that were set beforehand, and those differences miss theirs, of 20%. Neither check has a surface of this sort, so it's unchecked.", "slab": "Hf₃₂Br₂O₆₃, over 106 Å². The slab was cut from the bulk crystal, with 4 trilayers, of which the lowest is held. Its back is bare and relaxed. All that, and any count in its name, describes the surface as it was first made. A further search with nothing added, on learned potentials and then in DFT, found a rearranged form, which is the start here. Its energy against the first, in eV a cell, is -0.35 in r²SCAN+rVV10, -0.07 in RPBE and -0.15 in rev-vdW-DF2. Back bonds broken: 2 Hf–O. New ones: 2 Hf–O. A real surface needn't have this form. The modified layer is the lowest, in r²SCAN+rVV10 in our DFT code, of those that learned potentials proposed after 4,937 trial structures. A plasma leaves a layer that is less ordered, and often thicker. Its lattice is r²SCAN+rVV10's, from our DFT code. Its free atoms were relaxed in r²SCAN in VASP, to a largest force of 0.04 eV/Å.", "threshold_in_r²SCAN": {"eV": 14.6, "between_eV": [14.18, 14.96], "found": "as the middle of those two kicks, to within 2.7%", "the_Hf_leaves_just_above_it_as": "HfO₂", "note": "After a kick of 14.18 eV, HfO₂ turns back, with any bonds to the slab stretched far or broken. It then still has 0.7 eV of sideways motion, and wasn't followed further, so it might bounce off, and a kick under this threshold remove it in the end."}, "the_kicked_atoms": {"about": "In r²SCAN, before the kick. Bonds are judged by distance, up to 1.25 times the covalent radii's sum, but none is counted between a compound's cations, and only one for an H on a non-metal. Bader's charges scatter by about 0.1 e between like atoms.", "kicked_mass_Da": 178.5, "depth_of_the_Hf_under_the_highest_atom_Å": 1.92, "bonds_to_the_rest_Å": {"Hf–O": [1.95, 1.96, 2.13, 2.15, 2.21], "Hf–Br": [2.81]}, "in_the_way": "Going straight, a kicked Hf would pass 2.52 Å from Br 95. They're 2.81 Å apart at rest, and their covalent radii sum to 2.95. So it probably has to squeeze past, and the threshold may not be a measure of its bonds alone.", "Bader_charges_e": {"the_kicked_Hf": 2.54, "mean_of_the_atoms_that_hold_it": {"Br": -0.65, "O": -1.27}}, "the_slab's_gap_on_these_k_points_eV": 3.99}, "frozen_removal_energy": {"about": "The energy to take the kicked atoms far away with every atom frozen, theirs and the slab's, as single points on the r²SCAN structure. The slab and the free atoms are each neutral, and each the lowest that a few starting spins led to. The other methods start from r²SCAN's electronic states, and only rVV10 has long-range dispersion. Nothing relaxes, so it's more than a desorption energy.", "eV": {"r²SCAN": 23.61, "r²SCAN+rVV10": 23.92, "PBEsol": 23.69, "RPBE": 21.34, "HSE06": 23.72}, "the_methods": "agree that it costs energy", "spread_eV": 2.58, "spread_%_of_r²SCAN's": 10.9, "moments_in_r²SCAN_μB": {"free Hf": 2, "the slab that is left": 4.0}}, "trials_in_r²SCAN": [{"kick_eV": 14.18, "outcome": "the Hf turned back, while still moving fast sideways", "after_fs": 614, "steps_calculated": 224, "highest_rise_Å": 4.61, "drift_of_the_total_energy_%_of_the_kick": 6.7}, {"kick_eV": 14.96, "outcome": "HfO₂ leaves", "after_fs": 349, "steps_calculated": 135, "highest_rise_Å": 5.54, "binding_that_remains_eV": 0.08, "spare_eV": 0.34, "drift_of_the_total_energy_%_of_the_kick": 4.3}, {"kick_eV": 20.01, "outcome": "HfO₂ leaves", "after_fs": 179, "steps_calculated": 79, "highest_rise_Å": 5.47, "kinetic_energy_along_the_normal_eV": 6.04, "binding_that_remains_eV": 0.23, "spare_eV": 5.48, "drift_of_the_total_energy_%_of_the_kick": 2.1}, {"kick_eV": 33.35, "outcome": "HfO₂ leaves", "after_fs": 104, "steps_calculated": 65, "highest_rise_Å": 4.99, "kinetic_energy_along_the_normal_eV": 19.08, "binding_that_remains_eV": 0.12, "spare_eV": 18.68, "drift_of_the_total_energy_%_of_the_kick": 1.0}], "the_slowest_flight_that_left": {"about": "In r²SCAN, after the kick of 14.96 eV. The rise, the kinetic energy and the pull are along the normal, for the centre of mass of the kicked atoms with any ligands that hung on them, less any that have broken away. Their moment is that within the PAW spheres, which hold only part of it.", "columns": ["fs", "rise_Å", "kinetic_energy_eV", "the_cell's_potential_energy_eV", "pull_back_eV_per_Å", "moment_μB"], "rows": [[14.42, 0.57, 13.06, 1.63, 4.87, 0.0], [26.81, 1.01, 11.01, 3.22, 4.14, 0.0], [43.08, 1.55, 9.23, 4.75, 2.43, 0.0], [60.53, 2.08, 8.03, 6.04, 3.46, 0.0], [78.53, 2.57, 5.22, 7.91, 7.06, 0.0], [101.16, 3.03, 3.18, 9.81, 3.95, 0.0], [132.54, 3.51, 1.69, 10.72, -0.23, 0.0], [175.61, 4.01, 0.94, 11.01, 1.35, 0.0], [230.59, 4.51, 0.82, 11.2, -1.13, 0.0], [283.27, 5.02, 0.87, 11.78, 1.67, 0.0], [346.27, 5.51, 0.52, 11.48, -1.76, 0.0]], "hardest_pull_eV_per_Å": 7.08, "at_a_rise_of_Å": 2.49, "as_HfO₂_comes_clear": {"angle_from_the_normal_deg": 35, "kinetic_energy_of_its_sideways_motion_eV": 0.36, "kinetic_energy_of_its_rotation_and_vibration_eV": 1.14, "kinetic_energy_of_the_slab_eV": 1.95, "largest_move_of_an_atom_of_the_slab_Å": 2.04}}, "least_energy_of_a_particle_that_could_give_the_kick": {"about": "By the kinematics of one elastic head-on collision, from the r²SCAN threshold. They hold only for one direct hit from behind the atom, as by an electron that has crossed a thin foil, and aren't thresholds for a plasma's ions.", "an_ion_eV": {"He": 170.0, "Ne": 39.9, "Ar": 24.4, "Kr": 16.8, "Xe": 14.9}, "an_electron_keV": 702.0}, "tests_of_the_method": {"The frozen removal energy in r²SCAN on a shifted 2×2 mesh": {"eV": 23.69, "difference_eV": 0.09, "difference_%": 0.4}}, "structure": {"about": "In Å, with atoms counted from 0.", "cell": [[10.179, 0.0, 0.0], [0.0, 10.368, 0.0], [0.0, 0.0, 25.0]], "symbols": ["O", "O", "O", "O", "O", "O", "O", "O", "Hf", "Hf", "Hf", "Hf", "Hf", "Hf", "Hf", "Hf", "O", "O", "O", "O", "O", "O", "O", "O", "O", "O", "O", "O", "O", "O", "O", "O", "Hf", "Hf", "Hf", "Hf", "Hf", "Hf", "Hf", "Hf", "O", "O", "O", "O", "O", "O", "O", "O", "O", "O", "O", "O", "O", "O", "O", "O", "Hf", "Hf", "Hf", "Hf", "Hf", "Hf", "Hf", "Hf", "O", "O", "O", "O", "O", "O", "O", "O", "O", "O", "O", "O", "O", "O", "O", "O", "Hf", "Hf", "Hf", "Hf", "Hf", "Hf", "Hf", "Hf", "O", "O", "O", "O", "O", "O", "O", "Br", "Br"], "positions": [[4.043, 3.686, 2.0], [4.043, 8.87, 2.0], [9.132, 3.686, 2.0], [9.132, 8.87, 2.0], [1.29, 1.035, 2.263], [1.29, 6.219, 2.263], [6.38, 1.035, 2.263], [6.38, 6.219, 2.263], [2.806, 4.949, 2.895], [2.806, 10.134, 2.895], [7.896, 4.949, 2.895], [7.896, 10.134, 2.895], [0.106, 2.399, 3.099], [0.106, 7.583, 3.099], [5.196, 2.399, 3.099], [5.196, 7.583, 3.099], [1.55, 3.67, 3.667], [1.55, 8.854, 3.667], [6.64, 3.67, 3.667], [6.64, 8.854, 3.667], [3.633, 1.3, 3.998], [3.633, 6.484, 3.998], [8.723, 1.3, 3.998], [8.723, 6.484, 3.998], [3.915, 3.975, 4.6], [3.916, 9.165, 4.591], [9.013, 3.978, 4.556], [8.999, 9.156, 4.594], [0.862, 1.608, 4.975], [0.867, 6.791, 4.993], [5.954, 1.603, 4.979], [5.955, 6.785, 5.0], [2.465, 2.801, 5.464], [2.464, 7.996, 5.458], [7.566, 2.802, 5.438], [7.542, 8.008, 5.476], [4.733, 0.252, 5.811], [4.747, 5.415, 5.832], [9.841, 0.235, 5.807], [9.832, 5.413, 5.805], [1.241, 4.183, 6.28], [1.228, 9.35, 6.286], [6.301, 4.14, 6.309], [6.299, 9.368, 6.298], [3.172, 1.277, 6.679], [3.188, 6.492, 6.725], [8.285, 1.294, 6.682], [8.264, 6.479, 6.736], [3.607, 3.851, 7.211], [3.562, 9.01, 7.187], [8.702, 3.838, 7.076], [8.631, 9.001, 7.195], [0.492, 1.012, 7.605], [0.415, 6.155, 7.669], [5.568, 1.061, 7.65], [5.529, 6.183, 7.677], [2.046, 4.949, 8.091], [2.047, 10.144, 8.069], [7.178, 4.934, 8.062], [7.134, 10.141, 8.083], [4.464, 2.485, 8.514], [4.277, 7.544, 8.472], [9.488, 2.45, 8.41], [9.355, 7.51, 8.507], [0.947, 3.537, 8.935], [0.694, 8.849, 8.914], [5.987, 3.676, 9.052], [5.776, 8.873, 8.952], [2.924, 1.312, 9.288], [2.717, 6.468, 9.34], [8.014, 1.268, 9.274], [7.749, 6.424, 9.39], [3.223, 3.955, 9.925], [3.068, 9.13, 9.848], [8.467, 3.88, 9.637], [8.152, 9.095, 9.839], [5.289, 1.654, 10.361], [5.076, 6.751, 10.385], [0.23, 1.53, 10.236], [-0.053, 6.754, 10.321], [1.887, 2.528, 10.683], [1.412, 8.046, 10.761], [7.067, 2.661, 10.745], [6.562, 8.066, 10.805], [4.096, 0.182, 10.943], [3.64, 5.64, 11.125], [9.165, 0.157, 10.92], [8.574, 5.513, 11.131], [5.468, 9.386, 11.737], [2.774, 1.249, 11.887], [7.957, 1.29, 11.894], [7.73, 7.044, 11.986], [7.28, 4.23, 11.855], [0.363, -1.001, 11.722], [2.531, 6.951, 11.963], [0.556, 4.212, 12.361], [4.279, 4.128, 13.055]], "held_atoms": [0, 1, 2, 3, 4, 5, 6, 7, 8, 9, 10, 11, 12, 13, 14, 15, 16, 17, 18, 19, 20, 21, 22, 23], "kicked_atoms": [87], "direction_of_the_kick": [0, 0, 1], "moves_of_over_0.2_Å_by_the_end_of_the_trial_at_14.96_eV": {"Hf 62": [0.06, 0.15, 0.21], "Hf 63": [0.08, 0.1, 0.34], "O 64": [0.08, 0.01, 0.24], "O 65": [0.07, 0.18, 0.32], "O 69": [0.05, -0.31, 0.06], "O 72": [0.26, -0.4, 0.2], "O 73": [0.1, -0.27, 0.17], "O 76": [0.08, -0.23, -0.03], "O 78": [0.02, 0.09, 0.28], "O 79": [0.18, 0.19, 0.1], "Hf 80": [0.21, -0.31, 0.17], "Hf 81": [-0.01, 0.15, 0.36], "Hf 82": [-0.05, -0.11, -0.21], "Hf 83": [0.01, -0.14, -0.34], "Hf 84": [0.21, -0.32, 0.13], "Hf 86": [-0.07, 0.11, 0.18], "Hf 87": [-1.55, 0.64, 5.54], "O 88": [0.36, -0.2, 0.09], "O 89": [0.06, -0.52, 0.11], "O 90": [0.01, 0.24, 0.09], "O 91": [0.16, -1.14, 3.21], "O 92": [0.49, 3.22, 5.73], "O 93": [-0.21, 0.04, 0.32], "Br 95": [1.42, -0.06, 0.49], "Br 96": [1.91, 0.3, -0.65]}}, "run_times": ["r²SCAN relaxation in VASP (97 atoms): 1,627 s on 16 vCPUs (AMD EPYC).", "single point in VASP (r²SCAN), 7 runs (94 to 97 atoms): 102 to 1,869 s each on 16 vCPUs (AMD EPYC, Intel Xeon).", "single points of a free atom or molecule in VASP, in several spin states (r²SCAN), 4 runs (1 to 3 atoms): 88 to 712 s each on 16 vCPUs (AMD EPYC, Intel Xeon).", "a leg of a r²SCAN trajectory in VASP, 15 runs (97 atoms): 412 to 5,296 s each on 16 vCPUs (AMD EPYC, Intel Xeon).", "single points in VASP (r²SCAN, r²SCAN+rVV10, PBEsol, RPBE), 2 runs (96 to 97 atoms): 213 to 905 s each on 16 vCPUs (Intel Xeon).", "single points of a free atom or molecule in VASP, in several spin states (r²SCAN, r²SCAN+rVV10, PBEsol, RPBE) (1 atoms): 642 s on 16 vCPUs (AMD EPYC).", "r²SCAN single point in VASP, with Bader's charges by critic2 (97 atoms): 187 s on 16 vCPUs (AMD EPYC).", "single points in VASP (r²SCAN, HSE06), 2 runs (96 to 97 atoms): 723 to 2,525 s each on 16 vCPUs (AMD EPYC, Intel Xeon).", "single points of a free atom or molecule in VASP, in several spin states (r²SCAN, HSE06) (1 atoms): 798 s on 16 vCPUs (Intel Xeon)."]}